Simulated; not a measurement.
{"formula": "La6WO12", "space_group": "R-3", "property": "quasiparticle band gap", "method": {"name": "G₀W₀ from r²SCAN, without phonons or spin–orbit coupling, but for the values that name the coupling", "program": "dft", "known_error": "In our tests on 47 oxides of early transition metals, G₀W₀ from r²SCAN was nearly always too wide: by 0.3 eV on average against ten band gaps, and by 1.2 against 37 edges of absorption. With Ti, V or Cr that is probably partly because our basis is incomplete."}, "notes": ["r²SCAN puts the empty f levels of La among the d levels and mixes the two, which GW on fixed orbitals can't undo. Where those states form the conduction bottom, the gap can come out too wide. In our tests on eleven such crystals, a start from HSE06 gave from 0.7 eV less to 0.5 more than one from r²SCAN, and 0.2 less in the median, where in other wide gaps it gives 0.2 to 0.5 more.", "For the gap with spin–orbit coupling, each band edge is moved as the coupling moves it in r²SCAN.", "Excitons absorb light below this gap: by some tens of meV in a covalent semiconductor, by up to several tenths of an eV in an oxide, and by 1 to 4 eV where molecular ions or separate groups, such as NO₂⁻ or VO₄³⁻, hold them.", "The DFT code gives the quasiparticle levels, and our own scripts extrapolate them in plane waves and k-points and interpolate them onto a denser mesh of k-points.", "Coordinates of k are in the reciprocal axes of the conventional cell."], "caution": "Some of these results are doubtful; see the notes after them.", "structure": {"cell": {"a": 10.305, "c": 9.935}, "sites": [["La", "18f", 0.0477, 0.7916, 0.6487], ["W", "3a", 0, 0, 0], ["O", "18f", 0.0372, 0.8095, 0.4045], ["O", "18f", 0.04, 0.8649, 0.8937]], "relaxed_in": "r²SCAN", "starting_structure": "a calculated one from the Alexandria database"}, "values": {"band_gap_eV": 5.06, "gap_type": "direct, or nearly so", "valence_top_at": "zone-boundary point k = (0.5, 0.5, 0)", "conduction_bottom_at": "zone-boundary point k = (0.5, 0.5, 0)", "least_direct_gap_eV": 5.06, "numerical_error_eV": 0.06, "quasiparticle_weight_at_valence_top": 0.76, "quasiparticle_weight_at_conduction_bottom": 0.78, "gap_between_the_same_states_in_r²SCAN_eV": 3.61, "gap_between_the_same_states_with_bare_exchange_eV": 13.6, "band_gap_with_spin_orbit_eV": 4.95, "least_direct_gap_with_spin_orbit_eV": 4.95}, "ground_state": {"method": "r²SCAN", "program": "dft", "energy_above_hull_meV_per_atom": 0, "band_gap_eV": 3.59, "band_gap_with_spin_orbit_eV": 3.49, "magnetic_order": "none"}, "notes_on_the_results": {"notes": ["Other k-points, in another valley or along a flat band, lie so near an edge in energy that whether the gap is direct is too close to tell. Taken at face value, the valence band is about as high at a point near k = (0.11, 0.41, 0.07) as at the zone-boundary point k = (0.5, 0.5, 0), and the conduction band is about as high at a point near k = (0, 0, 1.1) as at the zone-boundary point k = (0.5, 0.5, 0).", "In r²SCAN the valence-band top is at a point near k = (0.08, 0.42, 0.07), where G₀W₀'s band is too near its own top to tell which is higher.", "In r²SCAN the conduction-band bottom is at a point near k = (0, 1, 0.2), where G₀W₀'s band is too near its own bottom to tell which is lower.", "On 16 k-points, with the screening and the empty bands cut off at 100 eV, G₀W₀'s gap is an unconverged 4.92 eV. Extrapolating the mesh, from 8 and 16 points, changes that by −0.01 eV. Extrapolating the basis, by runs with harder PAW files and cutoffs of up to 260 eV on a coarser mesh, and by a remainder that is fitted to higher cutoffs in small cells, changes it by +0.15 eV. The numerical error is about ±0.06 eV, mostly from the basis."]}, "run_times": {"this_property": ["G₀W₀@r²SCAN quasiparticle energies with their ground state, 3 runs (19 atoms): from 20 s (4 k-points, 768 bands, 100 eV screening cutoff) to 53 s (2×2×2 k-mesh, 768 bands, 100 eV screening cutoff) on 4 vCPUs (AMD EPYC), summing to 2.0 min.", "G₀W₀@r²SCAN quasiparticle energies with their ground state, 2 runs (19 atoms): 27 s (4 k-points, 1,549 bands, 165 eV screening cutoff) and 45 s (16 k-points, 768 bands, 100 eV screening cutoff) on 16 vCPUs (AMD EPYC).", "G₀W₀@r²SCAN quasiparticle energies with their ground state (19 atoms, 4 k-points, 2,982 bands, 260 eV screening cutoff): 57 s on 60 vCPUs (AMD EPYC).", "r²SCAN single point with band energies, 2 runs (19 atoms, 54 k-points): 10 s (bands at 2 k-points) and 14 s (bands at 3 k-points) on 4 vCPUs (AMD EPYC).", "r²SCAN+SOC single point with band energies (19 atoms, 54 k-points, with a search for the band edges over many further k-points): 24 s on 16 vCPUs (AMD EPYC).", "Together these used 92 vCPU-minutes."]}}